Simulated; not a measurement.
{"formula": "Au5In", "space_group": "Cmmm", "property": "orbital make-up of the electronic states", "method": {"name": "r²SCAN, with Löwdin's projections of the states", "program": "our DFT code", "known_error": "In our tests on 61 crystals, our DFT code and VASP agreed within 0.05 eV on a centre and 1 point on a share nine times in ten, but another choice of orbitals often changes a share by 10 to 60% of itself, and typically moves a centre by 0.1 eV, or by 0.3 for an early metal's d and 0.7 for a metal's p."}, "notes": ["Our DFT code projects the states on free atoms' orbitals, made orthogonal by Löwdin's method, and our own script averages over energy, so counts and shares are approximate.", "A shell's centre is the mean energy of the middle 80% of its filled states, over all its element's atoms, and its marks are the means around their 10% and 90% points. Its count includes its share of the bonds, so a formally empty shell has one too.", "Energies are from the Fermi level, and states are counted down to −12 eV, or −17 for In 5s and In 5p. A shell may have gaps between its marks, so its centre is a mean and needn't be a level. Weight in a distant band can pull a mark far out, and the centre too.", "Densities of states are of both spins, and are converged to about 5%, except beside narrow peaks and in dips. Those at the Fermi level are averaged over about 0.1 eV, so beside a steep edge they take in its tail.", "These states are calculated without spin–orbit coupling, which would split Au 5d and In 5p."], "caution": "Some of these results are doubtful; see the notes after them.", "values": {"filled_shells": {"Au 5d": {"electrons_per_atom": 9.7, "centre_eV": -4.57, "lower_mark_eV": -6.4, "upper_mark_eV": -2.7}, "In 5s": {"electrons_per_atom": 1.4, "centre_eV": -6.23, "lower_mark_eV": -9.3, "upper_mark_eV": -1.0}, "In 5p": {"electrons_per_atom": 2.4, "centre_eV": -4.43, "lower_mark_eV": -7.7, "upper_mark_eV": -0.6}}, "states_at_the_fermi_level_per_eV_per_atom": 0.29, "mean_states_per_eV_per_atom_in_ranges_from_the_fermi_level": {"−1.5 to 0 eV": 0.3, "−0.3 to 0 eV": 0.3, "0 to 0.3 eV": 0.28, "0 to 1.5 eV": 0.27}, "shares_at_the_fermi_level_percent": {"Au 5d": 25, "In 5p": 24, "In 5s": 8, "the rest": 43}, "states_at_the_fermi_level_per_eV_per_atom_of_its_element": {"Au 5d": 0.088, "In 5s": 0.14, "In 5p": 0.41}}, "structure": {"cell": {"a": 4.149, "b": 12.497, "c": 4.186}, "sites": [["Au", "2a", 0, 0, 0], ["Au", "4i", 0, 0.3312, 0], ["Au", "4j", 0, 0.1648, 0.5], ["In", "2c", 0.5, 0, 0.5]], "relaxed_in": "r²SCAN", "starting_structure": "a calculated one from the Alexandria database"}, "ground_state": {"method": "r²SCAN", "program": "our DFT code", "energy_above_hull_meV_per_atom": 6, "magnetic_order": "none"}, "notes_on_the_results": {"notes": ["Within 1.5 eV of the Fermi level the density of states, per eV and atom and averaged over about 0.1 eV, is highest (0.33) at −0.55 eV. Within 1.5 eV of the Fermi level it is lowest (0.25) at −1.15 eV.", "The rest of the states lies in shells that aren't named, such as most elements' outer s, or in no orbital, as between the atoms. At the Fermi level it is so large that the named shells are a poor description. Most metals' empty p shells aren't projected on, so their neighbours' counts and shares take in part of that weight.", "The remaining notes are on the crystal's structure and ground state.", "The crystal's relaxation began in space group P2/m with 6 atoms in the primitive cell, and ended within 0.03 Å of the higher symmetry of space group Cmmm.", "Another structure of this formula, one from Alexandria in space group R32, lies 6 meV per atom below the crystal."]}, "run_times": {"this_property": ["Our DFT code, r²SCAN single point with density of states (6 atoms, 9×9×9 k-mesh, 4,624-point k-mesh for the density of states): 20 s on 16 vCPUs (AMD EPYC)."]}}